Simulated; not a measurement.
{"formula": "PrTi2Al20", "space_group": "Fd-3m", "property": "Bader charges", "method": {"name": "r²SCAN, with Bader's analysis of the density", "program": "our DFT code", "known_error": "In our tests on ten compounds of lanthanides with 4f in the core, our DFT code's charge on the lanthanide was 0.03 to 0.08 e higher than VASP's, and no other element's differed by more."}, "notes": ["Sites are numbered by element in the order of the structure's list, and are given only where an element's atoms differ by 0.05 e or more.", "A Bader charge is not an oxidation state: in a salt it's usually smaller, and in an alloy it also counts how the atoms share the space.", "Our own script averages the atoms' charges, and gives any maximum of the density on a bond between two like atoms of a non-metal or metalloid to those atoms.", "Electrons between the atoms, as in an electride, count as an atom's unless the density has a maximum there.", "The remaining notes are on the crystal's structure and ground state.", "Pr is calculated as trivalent, with its 4f electrons held in the core, so their moment and levels are left out. Its PAW file is pslibrary's, regenerated with an added f projector that was set by agreement with VASP."], "structure": {"origin_choice": 2, "cell": {"a": 14.631}, "sites": [["Pr", "8a", 0.125, 0.125, 0.125], ["Ti", "16d", 0.5, 0.5, 0.5], ["Al", "16c", 0, 0, 0], ["Al", "48f", 0.4869, 0.125, 0.125], ["Al", "96g", 0.059, 0.059, 0.3261]], "relaxed_in": "r²SCAN", "starting_structure": "a measured one from the Crystallography Open Database"}, "values": {"mean_charges_e": {"Pr": 1.2, "Ti": 0.74, "Al": -0.13}, "charges_of_unlike_sites_e": {"Al1": -0.03, "Al2": -0.29, "Al3": -0.07}, "mean_basin_volumes_Å3": {"Pr": 20.4, "Ti": 11.4, "Al": 17.4}}, "ground_state": {"method": "r²SCAN", "program": "our DFT code", "energy_above_hull_meV_per_atom": 1, "magnetic_order_without_4f_moments": "none"}, "run_times": {"this_property": ["Our DFT code, r²SCAN single point with Bader charges (46 atoms, 5×5×5 k-mesh): 46 s on 16 vCPUs (AMD EPYC)."]}}